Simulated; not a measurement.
{"formula": "Ca2MnO3", "space_group": "I4/mmm", "property": "band gap and magnetic moments under pressure", "method": {"name": "r²SCAN+U (U = 1.7 eV on Mn), from cells of slightly less and more volume with the shape and atoms relaxed, at 0 K", "program": "dft", "known_error": "In our tests of r²SCAN on nine mostly stiff crystals without moments, the gap's dE/d ln V was on average 1.0 eV from the measured one and its dE/dP 7 meV per GPa, though a soft crystal's error per GPa can be many times that, and those tests say nothing of a magnet's slopes."}, "notes": ["The remaining notes are on the crystal's structure and ground state.", "In our tests on oxides of divalent Mn or Ni, the gap in r²SCAN with a U was mostly too narrow, by up to 1.8 eV.", "r²SCAN+U can choose the wrong magnetic order, or give one to a crystal that really has none."], "caution": "Some of these results are doubtful; see the notes after them.", "structure": {"cell": {"a": 3.329, "c": 13.907}, "sites": [["Ca", "4e", 0, 0, 0.3374], ["Mn", "2a", 0, 0, 0], ["O", "2b", 0, 0, 0.5], ["O", "4e", 0, 0, 0.1608]], "relaxed_in": "r²SCAN+U (U = 1.7 eV on Mn)", "starting_structure": "a calculated one from the Materials Project"}, "values": {"gap_slope_with_pressure_meV_per_GPa": 29.9, "gap_slope_with_log_volume_eV": -3.75, "least_direct_gap_slope_with_log_volume_eV": null, "log_moment_slope_with_log_volume": 0.07, "hydrostatic_bulk_modulus_GPa": 125}, "ground_state": {"method": "r²SCAN+U", "program": "dft", "energy_above_hull_meV_per_atom": 27, "band_gap_eV": 3.12, "magnetic_order": "antiferromagnetic"}, "notes_on_the_results": {"notes": ["With 2% less and more volume (steps of 0.02 in ln V), and the shape and atoms relaxed, in the same magnetic order, the pressure changes by +2.62 and −2.39 GPa, which is a bulk modulus of 125 GPa. Each 1% of volume changes a by 0.35% and c by 0.31%.", "The r²SCAN+U gap changes by +75 meV when squeezed and by −75 meV when stretched, so dE/d ln V is −3.75 eV and dE/dP is 29.9 meV per GPa.", "The least direct gap changes by +30 meV when squeezed and by −78 meV when stretched. Those make no single slope. The squeezed side alone gives a dE/d ln V of −1.51 eV and the stretched side −3.90, and neither counts as a result.", "The integral of the spin density's size, which is 0.81 μB per atom, changes by −0.15% when squeezed and by +0.14% when stretched, so d ln m/d ln V is 0.07."]}, "run_times": {"this_property": ["r²SCAN+U relaxation in a fixed cell, 7 runs (12 atoms, 288 k-points, spin-polarised): from 9 s to 28 s (both of those: 3 steps) on 16 vCPUs, summing to 2.1 min.", "r²SCAN+U single point with band energies, 3 runs (12 atoms, 288 k-points, bands at 75 k-points, spin-polarised): 14 to 15 s each on 16 vCPUs, summing to 44 s.", "Together these used 45 vCPU-minutes."]}}